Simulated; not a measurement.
{"material": "amorphous AlLuO₃ on Si", "family": "amorphous insulators on silicon, germanium and other cubic channels", "design": {"channel": "Si", "host": "Al", "guest": "Lu", "share": 0.5, "nitrogen": 0}, "what": "one periodic stack of amorphous AlLuO₃ and Si(001), with two interfaces", "formula": "Al24Lu24O88Si88", "method": "A stack is periodic, with two abrupt interfaces on Si(001), and has no native oxide, interlayer, hydrogen or fixed charge. The insulator has just enough extra anions to take the electrons of the faces' cut bonds. The insulator was melted and quenched between the faces by the learned potential PET-MAD, with every mass set to 25 u, under restraints that keep the channel whole, its back bonds free of anions, the anions apart and the film unpolarised. Then r²SCAN relaxed it for up to about eight steps at one k-point, with the channel's inner planes held, and lined up the two sides by the potentials at their atoms. The insulator's edges are medians over 6 cells of the glass alone, which PET-MAD quenched and r²SCAN relaxed. They are from PBE0 with 1/ε∞ of exact exchange, in one snapshot of PET-MAD's zero-point and 300 K vibrations. The channel's edges are HSE06's at r²SCAN's lattice, with the valence edge raised as spin–orbit coupling raises r²SCAN's. The code is our DFT code, but for the channel's lattice and spin–orbit shift and the glass's ε∞, which are VASP's.", "check_against_measurements": {"summary": "This method failed its check, against internal photoemission from one group on 12 channels and photoemission from seven groups on silicon. Between channels, a change in the insulator's conduction edge over the channel's valence edge was 0.68 eV off (root mean square), where 0.5 was allowed and predicting no change gives 0.70. A change of insulator was 0.69 eV off for electrons, against 0.64, and 0.87 for holes, against 0.92. Without silica, both were about twice as far off as predicting no change. Against internal photoemission, the conduction edges of insulators other than silica lay 0.5 eV too low on silicon, on average, and 0.5 eV too high on germanium. Barriers for holes were 0.7 eV too high on average, and Al₂O₃'s and HfO₂'s on silicon 0.9 to 2.3 eV too high. Nine of the alloy channels weren't compared, SiGe among them. The channel's gap, which the barrier for electrons subtracts, is unchecked, as are the density, the permittivity and the bonds.", "properties": {}}, "caveats": ["The potential feels no long-range field, and it sets where the ions near the interface end up, and so the interface's dipole. Melting eight pairs again in r²SCAN moved their mean barriers by up to 0.7 eV, and the standard errors leave that out.", "A stack has a gap if r²SCAN gives it over 0.3 eV at its one k-point. The others are averaged in, and the mean is unsound if they are the majority.", "By our own rule, a cell is partly crystallised if its cations' strongest Bragg peak is over half a perfect crystal's. Glassy ones have 0.15 to 0.4 of it, and some lie between.", "The hybrid's gaps of these glasses can miss those of real films by about 2 eV either way. Silica's is 9.9 eV against a measured 8.9 (Afanas'ev and Stesmans, 2000)."], "against_photoemission": "This very pair wasn't compared. In the check's Al₂O₃ on Si, the insulator's conduction edge over the channel's valence edge is 1.37 eV below the median of 4 series of measurements (whose values span 0.6 eV), and the barrier for holes is 1.87 eV above the median of 6 series of measurements (whose values span 1.0 eV). In the check's Al₂Hf₂O₇ on Si, the insulator's conduction edge over the channel's valence edge is 0.76 eV below one group's measured value, and the barrier for holes is 1.77 eV above one group's measured value. In the check's AlLaO₃ on Si, the insulator's conduction edge over the channel's valence edge is within 0.1 eV of one group's measured value, and the barrier for holes is 0.36 eV above what follows from that group's gap of the insulator. In the check's LaLuO₃ on Si, the insulator's conduction edge over the channel's valence edge is 0.12 eV below one group's measured value, and the barrier for holes is 0.21 eV above what follows from that group's gap of the insulator. In the check's Lu₂O₃ on Si, the insulator's conduction edge over the channel's valence edge is 0.32 eV below one group's measured value, and the barrier for holes is 0.57 eV above what follows from that group's gap of the insulator. This design may miss by another amount.", "this_stack": {"electron_barrier_ev": 1.68, "hole_barrier_ev": 3.6, "r2scan_gap_at_one_k_point_ev": 1.289}, "mean_of_all_stacks": {"electron_barrier_ev": 1.73, "hole_barrier_ev": 3.55, "percent_with_a_gap": 90.0}, "partly_crystallised": false, "strongest_bragg_peak_of_the_cations": 0.263, "mean_atom_of_the_channel_faces": {"bonds_to_insulator_anions": 2.062, "bonds_to_insulator_cations": 0.062, "bonds_along_the_face": 0.0, "share_with_under_four_bonds": 0.0}, "largest_force_left_ev_angstrom": 0.077, "quench_ps": 13.8, "structure_from_learned_potential": {"lattice_angstrom": [[10.88, 0.0, 0.0], [0.0, 10.88, 0.0], [0.0, 0.0, 30.426]], "sites_fractional": [["Si", 0.9714, 0.9891, 0.4515], ["Si", 0.2582, 0.2634, 0.4484], ["Si", 0.9693, 0.4747, 0.4455], ["Si", 0.2761, 0.771, 0.4454], ["Si", 0.4837, 0.9903, 0.4478], ["Si", 0.7659, 0.265, 0.4393], ["Si", 0.4642, 0.4775, 0.4501], ["Si", 0.7637, 0.7772, 0.4472], ["Si", 0.1185, 0.3715, 0.403], ["Si", 0.3735, 0.1295, 0.4037], ["Si", 0.1225, 0.8813, 0.4075], ["Si", 0.3767, 0.6254, 0.4017], ["Si", 0.6158, 0.3791, 0.4036], ["Si", 0.8789, 0.1238, 0.3995], ["Si", 0.6245, 0.8822, 0.4023], ["Si", 0.8686, 0.6272, 0.4044], ["Si", 0.0021, 0.2487, 0.3562], ["Si", 0.2481, 0.0006, 0.3595], ["Si", 0.0011, 0.7508, 0.3602], ["Si", 0.2468, 0.499, 0.3585], ["Si", 0.4991, 0.2499, 0.3579], ["Si", 0.7495, 0.0016, 0.3566], ["Si", 0.5028, 0.7512, 0.3578], ["Si", 0.7452, 0.5026, 0.3587], ["Si", 0.125, 0.125, 0.3129], ["Si", 0.375, 0.375, 0.3129], ["Si", 0.125, 0.625, 0.3129], ["Si", 0.375, 0.875, 0.3129], ["Si", 0.625, 0.125, 0.3129], ["Si", 0.875, 0.375, 0.3129], ["Si", 0.625, 0.625, 0.3129], ["Si", 0.875, 0.875, 0.3129], ["Si", 0.0, 0.0, 0.2682], ["Si", 0.25, 0.25, 0.2682], ["Si", 0.0, 0.5, 0.2682], ["Si", 0.25, 0.75, 0.2682], ["Si", 0.5, 0.0, 0.2682], ["Si", 0.75, 0.25, 0.2682], ["Si", 0.5, 0.5, 0.2682], ["Si", 0.75, 0.75, 0.2682], ["Si", 0.125, 0.375, 0.2235], ["Si", 0.375, 0.125, 0.2235], ["Si", 0.125, 0.875, 0.2235], ["Si", 0.375, 0.625, 0.2235], ["Si", 0.625, 0.375, 0.2235], ["Si", 0.875, 0.125, 0.2235], ["Si", 0.625, 0.875, 0.2235], ["Si", 0.875, 0.625, 0.2235], ["Si", 0.0, 0.25, 0.1788], ["Si", 0.25, 0.0, 0.1788], ["Si", 0.0, 0.75, 0.1788], ["Si", 0.25, 0.5, 0.1788], ["Si", 0.5, 0.25, 0.1788], ["Si", 0.75, 0.0, 0.1788], ["Si", 0.5, 0.75, 0.1788], ["Si", 0.75, 0.5, 0.1788], ["Si", 0.125, 0.125, 0.1341], ["Si", 0.375, 0.375, 0.1341], ["Si", 0.125, 0.625, 0.1341], ["Si", 0.375, 0.875, 0.1341], ["Si", 0.625, 0.125, 0.1341], ["Si", 0.875, 0.375, 0.1341], ["Si", 0.625, 0.625, 0.1341], ["Si", 0.875, 0.875, 0.1341], ["Si", 0.9988, 0.9969, 0.0848], ["Si", 0.2505, 0.2485, 0.0922], ["Si", 0.9986, 0.4996, 0.0887], ["Si", 0.2431, 0.7579, 0.0861], ["Si", 0.5021, 0.993, 0.0899], ["Si", 0.7545, 0.2492, 0.0885], ["Si", 0.4999, 0.5035, 0.0899], ["Si", 0.7592, 0.7429, 0.0881], ["Si", 0.1342, 0.3783, 0.0483], ["Si", 0.3657, 0.1159, 0.0494], ["Si", 0.1126, 0.8678, 0.0339], ["Si", 0.3857, 0.6435, 0.0452], ["Si", 0.6229, 0.3719, 0.0467], ["Si", 0.8761, 0.1286, 0.0393], ["Si", 0.6364, 0.8721, 0.046], ["Si", 0.8779, 0.6144, 0.0392], ["Si", 0.0304, 0.2438, 0.0014], ["Si", 0.2297, 0.0255, 0.9977], ["Si", 0.9818, 0.731, 0.9833], ["Si", 0.2915, 0.484, 0.01], ["Si", 0.4968, 0.2357, 0.0078], ["Si", 0.7175, 0.0232, 0.9984], ["Si", 0.5311, 0.7434, 0.997], ["Si", 0.7179, 0.5119, 0.9992], ["O", 0.0235, 0.5179, 0.4927], ["O", 0.8511, 0.3097, 0.8001], ["Al", 0.9337, 0.9255, 0.7563], ["Lu", 0.2861, 0.5491, 0.5318], ["O", 0.0602, 0.9298, 0.8963], ["O", 0.6449, 0.574, 0.572], ["O", 0.5185, 0.0245, 0.5004], ["O", 0.7031, 0.1845, 0.4771], ["Lu", 0.5296, 0.6861, 0.6235], ["O", 0.7884, 0.9962, 0.7596], ["O", 0.4907, 0.4509, 0.6285], ["Lu", 0.4963, 0.032, 0.9323], ["O", 0.6389, 0.6408, 0.8899], ["O", 0.2373, 0.4851, 0.6456], ["O", 0.725, 0.6379, 0.6496], ["O", 0.7098, 0.2398, 0.7197], ["O", 0.5123, 0.8176, 0.9508], ["O", 0.7562, 0.36, 0.6298], ["O", 0.6433, 0.224, 0.5613], ["Lu", 0.4007, 0.9969, 0.8261], ["Al", 0.1464, 0.9324, 0.8106], ["O", 0.529, 0.9793, 0.769], ["Al", 0.5434, 0.5754, 0.7768], ["O", 0.4819, 0.4289, 0.9037], ["Al", 0.7822, 0.6057, 0.5972], ["O", 0.0201, 0.7999, 0.7407], ["O", 0.5667, 0.8869, 0.8603], ["Lu", 0.6123, 0.3878, 0.6846], ["O", 0.0701, 0.6591, 0.9472], ["O", 0.2585, 0.7141, 0.4947], ["O", 0.7694, 0.7305, 0.7401], ["O", 0.5977, 0.113, 0.0021], ["Lu", 0.2774, 0.1643, 0.5587], ["Lu", 0.8624, 0.3012, 0.9058], ["O", 0.1001, 0.7786, 0.8242], ["O", 0.2525, 0.3014, 0.9075], ["O", 0.2145, 0.0526, 0.8412], ["O", 0.7055, 0.9967, 0.9451], ["O", 0.2324, 0.3718, 0.8132], ["O", 0.4807, 0.2312, 0.6897], ["O", 0.3547, 0.6878, 0.577], ["O", 0.6206, 0.6235, 0.9857], ["O", 0.2765, 0.3788, 0.725], ["O", 0.3713, 0.1836, 0.7872], ["Lu", 0.132, 0.3159, 0.6845], ["Al", 0.164, 0.0012, 0.7163], ["O", 0.2256, 0.2003, 0.4953], ["O", 0.8242, 0.756, 0.5766], ["Al", 0.3763, 0.3609, 0.9407], ["O", 0.2407, 0.9302, 0.7614], ["O", 0.5757, 0.3031, 0.8013], ["Al", 0.7112, 0.3768, 0.814], ["O", 0.8793, 0.1315, 0.5919], ["Lu", 0.5599, 0.4114, 0.5582], ["Lu", 0.6788, 0.8713, 0.7992], ["Lu", 0.4194, 0.3007, 0.8455], ["O", 0.9965, 0.3259, 0.9581], ["Al", 0.912, 0.0223, 0.5499], ["Lu", 0.404, 0.8424, 0.5343], ["O", 0.6957, 0.5262, 0.7895], ["Lu", 0.3151, 0.5595, 0.7079], ["O", 0.9438, 0.2363, 0.677], ["Al", 0.7468, 0.7694, 0.6837], ["O", 0.3816, 0.8788, 0.4605], ["O", 0.2047, 0.5762, 0.8661], ["O", 0.9941, 0.9908, 0.8064], ["O", 0.0032, 0.0373, 0.7221], ["Al", 0.2431, 0.2634, 0.7651], ["Al", 0.0862, 0.5475, 0.62], ["Lu", 0.1211, 0.467, 0.9187], ["Al", 0.7943, 0.2652, 0.5837], ["O", 0.3887, 0.3682, 0.0024], ["O", 0.8631, 0.371, 0.4549], ["Al", 0.8142, 0.5777, 0.752], ["O", 0.375, 0.9839, 0.6716], ["O", 0.8762, 0.8733, 0.4574], ["Lu", 0.9537, 0.0375, 0.6504], ["Al", 0.0729, 0.6913, 0.7767], ["O", 0.5285, 0.7345, 0.787], ["Al", 0.2707, 0.53, 0.8164], ["O", 0.4839, 0.5171, 0.5018], ["O", 0.0736, 0.2766, 0.7559], ["O", 0.7982, 0.466, 0.7108], ["O", 0.9996, 0.9326, 0.5861], ["O", 0.6957, 0.7505, 0.4933], ["O", 0.3589, 0.7276, 0.6717], ["Al", 0.9523, 0.7957, 0.6105], ["Lu", 0.251, 0.8448, 0.6272], ["O", 0.8688, 0.8553, 0.6579], ["Lu", 0.0207, 0.4017, 0.8073], ["O", 0.2334, 0.1502, 0.7135], ["O", 0.3444, 0.3856, 0.46], ["Al", 0.6518, 0.1029, 0.5214], ["O", 0.294, 0.0057, 0.9492], ["O", 0.0136, 0.4643, 0.6632], ["O", 0.9482, 0.1375, 0.8842], ["O", 0.135, 0.9668, 0.6602], ["O", 0.7123, 0.3844, 0.8708], ["O", 0.7542, 0.9814, 0.5372], ["Lu", 0.1539, 0.1121, 0.9033], ["Al", 0.7075, 0.8229, 0.5445], ["Lu", 0.1607, 0.7649, 0.8902], ["O", 0.214, 0.608, 0.7685], ["O", 0.8774, 0.3469, 0.5462], ["O", 0.0906, 0.7126, 0.6221], ["O", 0.1247, 0.1333, 0.9819], ["O", 0.5664, 0.8242, 0.5719], ["O", 0.5056, 0.5294, 0.7232], ["Al", 0.356, 0.1425, 0.6743], ["O", 0.1343, 0.4738, 0.5686], ["Al", 0.983, 0.462, 0.5449], ["O", 0.3234, 0.8308, 0.8605], ["Lu", 0.8799, 0.1852, 0.7465], ["Lu", 0.4489, 0.8586, 0.7178], ["Al", 0.6344, 0.486, 0.906], ["Lu", 0.4748, 0.7127, 0.8594], ["Lu", 0.5527, 0.1682, 0.7517], ["O", 0.7402, 0.4485, 0.9506], ["O", 0.812, 0.8873, 0.8559], ["O", 0.4675, 0.2241, 0.9537], ["O", 0.5959, 0.821, 0.6769], ["Al", 0.9385, 0.985, 0.8628], ["O", 0.2818, 0.2331, 0.6308], ["O", 0.9904, 0.0445, 0.5005], ["O", 0.3639, 0.3575, 0.5624], ["Lu", 0.7201, 0.8159, 0.9126], ["O", 0.9836, 0.4137, 0.8742], ["O", 0.9307, 0.5528, 0.5899], ["O", 0.3044, 0.9736, 0.5703], ["Al", 0.8746, 0.3857, 0.6692], ["O", 0.4321, 0.5334, 0.8177], ["O", 0.8657, 0.7902, 0.9587], ["O", 0.96, 0.5714, 0.7788], ["O", 0.2823, 0.5047, 0.9567], ["Al", 0.3438, 0.3866, 0.6198], ["O", 0.4589, 0.1241, 0.873]]}, "structure_after_r2scan": {"lattice_angstrom": [[10.88, 0.0, 0.0], [0.0, 10.88, 0.0], [0.0, 0.0, 30.426]], "sites_fractional": [["Si", 0.9708, 0.9872, 0.4506], ["Si", 0.2603, 0.2668, 0.4488], ["Si", 0.9687, 0.4754, 0.4454], ["Si", 0.2784, 0.7706, 0.4454], ["Si", 0.4783, 0.9966, 0.4494], ["Si", 0.766, 0.2648, 0.4395], ["Si", 0.466, 0.4797, 0.4484], ["Si", 0.76, 0.7804, 0.4476], ["Si", 0.1179, 0.3723, 0.4035], ["Si", 0.3722, 0.133, 0.4034], ["Si", 0.1231, 0.8803, 0.4079], ["Si", 0.3781, 0.6277, 0.4008], ["Si", 0.6157, 0.3779, 0.4032], ["Si", 0.8784, 0.1236, 0.3996], ["Si", 0.6225, 0.8876, 0.4036], ["Si", 0.8662, 0.6287, 0.4052], ["Si", 0.002, 0.2489, 0.3562], ["Si", 0.248, 0.0002, 0.3594], ["Si", 0.0002, 0.7504, 0.3603], ["Si", 0.2473, 0.4987, 0.3584], ["Si", 0.4998, 0.2499, 0.3572], ["Si", 0.7494, 0.0021, 0.3565], ["Si", 0.5041, 0.7541, 0.3576], ["Si", 0.7459, 0.5025, 0.3586], ["Si", 0.125, 0.125, 0.3129], ["Si", 0.375, 0.375, 0.3129], ["Si", 0.125, 0.625, 0.3129], ["Si", 0.375, 0.875, 0.3129], ["Si", 0.625, 0.125, 0.3129], ["Si", 0.875, 0.375, 0.3129], ["Si", 0.625, 0.625, 0.3129], ["Si", 0.875, 0.875, 0.3129], ["Si", 0.0, 0.0, 0.2682], ["Si", 0.25, 0.25, 0.2682], ["Si", 0.0, 0.5, 0.2682], ["Si", 0.25, 0.75, 0.2682], ["Si", 0.5, 0.0, 0.2682], ["Si", 0.75, 0.25, 0.2682], ["Si", 0.5, 0.5, 0.2682], ["Si", 0.75, 0.75, 0.2682], ["Si", 0.125, 0.375, 0.2235], ["Si", 0.375, 0.125, 0.2235], ["Si", 0.125, 0.875, 0.2235], ["Si", 0.375, 0.625, 0.2235], ["Si", 0.625, 0.375, 0.2235], ["Si", 0.875, 0.125, 0.2235], ["Si", 0.625, 0.875, 0.2235], ["Si", 0.875, 0.625, 0.2235], ["Si", 0.0, 0.25, 0.1788], ["Si", 0.25, 0.0, 0.1788], ["Si", 0.0, 0.75, 0.1788], ["Si", 0.25, 0.5, 0.1788], ["Si", 0.5, 0.25, 0.1788], ["Si", 0.75, 0.0, 0.1788], ["Si", 0.5, 0.75, 0.1788], ["Si", 0.75, 0.5, 0.1788], ["Si", 0.125, 0.125, 0.1341], ["Si", 0.375, 0.375, 0.1341], ["Si", 0.125, 0.625, 0.1341], ["Si", 0.375, 0.875, 0.1341], ["Si", 0.625, 0.125, 0.1341], ["Si", 0.875, 0.375, 0.1341], ["Si", 0.625, 0.625, 0.1341], ["Si", 0.875, 0.875, 0.1341], ["Si", 0.9999, 0.9956, 0.0848], ["Si", 0.2509, 0.2483, 0.0925], ["Si", 0.9999, 0.4986, 0.089], ["Si", 0.244, 0.7564, 0.0864], ["Si", 0.5034, 0.9922, 0.0901], ["Si", 0.7555, 0.2479, 0.089], ["Si", 0.5006, 0.5026, 0.0901], ["Si", 0.7609, 0.741, 0.0884], ["Si", 0.1353, 0.3782, 0.048], ["Si", 0.367, 0.1153, 0.05], ["Si", 0.1136, 0.8651, 0.0339], ["Si", 0.3862, 0.6425, 0.0452], ["Si", 0.6231, 0.3693, 0.0476], ["Si", 0.8777, 0.1286, 0.0394], ["Si", 0.639, 0.8711, 0.0465], ["Si", 0.8795, 0.612, 0.0392], ["Si", 0.033, 0.242, 0.002], ["Si", 0.2307, 0.0237, 0.9993], ["Si", 0.9842, 0.7268, 0.9837], ["Si", 0.294, 0.482, 0.0097], ["Si", 0.4975, 0.2338, 0.0084], ["Si", 0.7196, 0.0221, 0.9989], ["Si", 0.5358, 0.7407, 0.9981], ["Si", 0.7195, 0.5078, 0.0004], ["O", 0.0247, 0.5159, 0.4929], ["O", 0.8561, 0.3043, 0.8001], ["Al", 0.9423, 0.9214, 0.755], ["Lu", 0.287, 0.5349, 0.529], ["O", 0.065, 0.9235, 0.8965], ["O", 0.651, 0.5764, 0.5722], ["O", 0.5067, 0.0433, 0.5029], ["O", 0.7043, 0.1895, 0.4791], ["Lu", 0.5351, 0.6782, 0.6242], ["O", 0.7967, 0.99, 0.7584], ["O", 0.5003, 0.4462, 0.6274], ["Lu", 0.498, 0.0291, 0.9345], ["O", 0.6454, 0.6361, 0.8911], ["O", 0.2459, 0.4744, 0.6437], ["O", 0.7317, 0.6343, 0.6499], ["O", 0.7147, 0.2361, 0.7213], ["O", 0.5187, 0.8154, 0.9518], ["O", 0.7641, 0.357, 0.6314], ["O", 0.6433, 0.2201, 0.5637], ["Lu", 0.4111, 0.9869, 0.8279], ["Al", 0.1542, 0.9299, 0.8084], ["O", 0.5363, 0.9738, 0.7694], ["Al", 0.5475, 0.5689, 0.7758], ["O", 0.4873, 0.4257, 0.9034], ["Al", 0.7883, 0.6042, 0.5974], ["O", 0.0239, 0.7926, 0.7408], ["O", 0.5756, 0.8769, 0.8584], ["Lu", 0.6195, 0.381, 0.6841], ["O", 0.0735, 0.6534, 0.9479], ["O", 0.2641, 0.7063, 0.4937], ["O", 0.7734, 0.7256, 0.7409], ["O", 0.597, 0.1091, 0.0023], ["Lu", 0.3324, 0.1473, 0.5519], ["Lu", 0.8671, 0.2927, 0.906], ["O", 0.1138, 0.7761, 0.8232], ["O", 0.2579, 0.2972, 0.9075], ["O", 0.223, 0.0426, 0.8417], ["O", 0.7095, 0.9954, 0.9455], ["O", 0.238, 0.3658, 0.8128], ["O", 0.488, 0.2249, 0.6897], ["O", 0.3631, 0.6697, 0.5758], ["O", 0.6226, 0.6194, 0.9868], ["O", 0.2815, 0.3737, 0.7243], ["O", 0.3746, 0.1777, 0.787], ["Lu", 0.1414, 0.3106, 0.6821], ["Al", 0.1728, 0.9985, 0.7136], ["O", 0.2405, 0.1968, 0.4956], ["O", 0.83, 0.7537, 0.5762], ["Al", 0.381, 0.3592, 0.9405], ["O", 0.2466, 0.9267, 0.7592], ["O", 0.5809, 0.2946, 0.8033], ["Al", 0.7161, 0.3711, 0.8143], ["O", 0.8899, 0.1377, 0.5899], ["Lu", 0.5726, 0.4147, 0.5548], ["Lu", 0.6877, 0.8631, 0.7972], ["Lu", 0.4201, 0.2928, 0.846], ["O", 0.9999, 0.322, 0.958], ["Al", 0.9165, 0.0238, 0.549], ["Lu", 0.4116, 0.8206, 0.534], ["O", 0.6993, 0.5206, 0.7897], ["Lu", 0.321, 0.5526, 0.7065], ["O", 0.9507, 0.2347, 0.6768], ["Al", 0.7535, 0.7652, 0.6841], ["O", 0.3829, 0.8798, 0.4622], ["O", 0.2048, 0.5695, 0.8649], ["O", 0.0017, 0.9862, 0.8056], ["O", 0.0116, 0.0324, 0.7207], ["Al", 0.2484, 0.259, 0.7642], ["Al", 0.0941, 0.5442, 0.6193], ["Lu", 0.1239, 0.4625, 0.919], ["Al", 0.7955, 0.2656, 0.5843], ["O", 0.3915, 0.3665, 0.0022], ["O", 0.8639, 0.3704, 0.4551], ["Al", 0.8197, 0.5733, 0.7531], ["O", 0.3793, 0.977, 0.6716], ["O", 0.875, 0.8728, 0.4586], ["Lu", 0.959, 0.0351, 0.6491], ["Al", 0.0789, 0.686, 0.7769], ["O", 0.5314, 0.7283, 0.7849], ["Al", 0.2753, 0.5244, 0.8158], ["O", 0.4952, 0.5193, 0.4993], ["O", 0.0802, 0.2699, 0.7557], ["O", 0.8065, 0.4626, 0.7117], ["O", 0.9994, 0.9316, 0.5855], ["O", 0.6901, 0.7565, 0.494], ["O", 0.3658, 0.7217, 0.6712], ["Al", 0.9591, 0.7929, 0.6102], ["Lu", 0.2598, 0.8419, 0.6266], ["O", 0.8751, 0.8514, 0.6581], ["Lu", 0.0266, 0.3958, 0.8076], ["O", 0.2408, 0.1469, 0.7104], ["O", 0.3423, 0.393, 0.4612], ["Al", 0.6539, 0.1042, 0.5223], ["O", 0.2963, 0.0032, 0.9508], ["O", 0.0233, 0.4628, 0.6637], ["O", 0.9566, 0.1315, 0.8838], ["O", 0.1399, 0.9627, 0.658], ["O", 0.7196, 0.3813, 0.8711], ["O", 0.7553, 0.9827, 0.538], ["Lu", 0.1597, 0.1057, 0.9036], ["Al", 0.7112, 0.823, 0.5459], ["Lu", 0.1666, 0.7598, 0.8904], ["O", 0.2187, 0.6012, 0.7676], ["O", 0.8584, 0.3624, 0.546], ["O", 0.0988, 0.7104, 0.6213], ["O", 0.1267, 0.1312, 0.9827], ["O", 0.5711, 0.8205, 0.574], ["O", 0.5108, 0.5215, 0.7225], ["Al", 0.3656, 0.1365, 0.672], ["O", 0.135, 0.4665, 0.5679], ["Al", 0.9814, 0.462, 0.5449], ["O", 0.335, 0.8239, 0.8655], ["Lu", 0.8869, 0.1808, 0.7461], ["Lu", 0.4547, 0.8525, 0.7185], ["Al", 0.6404, 0.4809, 0.9066], ["Lu", 0.4829, 0.7034, 0.859], ["Lu", 0.5567, 0.1634, 0.7522], ["O", 0.7412, 0.4417, 0.9521], ["O", 0.819, 0.8824, 0.855], ["O", 0.4714, 0.2224, 0.954], ["O", 0.6019, 0.8155, 0.6779], ["Al", 0.9458, 0.9793, 0.8621], ["O", 0.3029, 0.2225, 0.6258], ["O", 0.9914, 0.0457, 0.4991], ["O", 0.3778, 0.3586, 0.5591], ["Lu", 0.7239, 0.8145, 0.9122], ["O", 0.9893, 0.4043, 0.8744], ["O", 0.9375, 0.5526, 0.5914], ["O", 0.3172, 0.9565, 0.5694], ["Al", 0.8837, 0.3855, 0.6698], ["O", 0.4369, 0.5276, 0.8171], ["O", 0.8695, 0.7859, 0.9579], ["O", 0.9641, 0.5681, 0.7809], ["O", 0.287, 0.5032, 0.9561], ["Al", 0.3553, 0.3802, 0.6166], ["O", 0.4638, 0.117, 0.8741]]}, "definitions": "The barrier for holes is the channel's valence edge less the insulator's, and that for electrons is the insulator's conduction edge less the channel's. By our own rule, the glass's valence edge passes over one filled level for every 20 anions, which in oxides usually puts it 0.2 to 0.7 eV under the highest, and with nitrogen can put it further. Its conduction edge passes over up to as many empty levels that are spread over fewer than ten atoms.", "run_times": ["r²SCAN and HSE06 on the channel's crystal in our DFT code (8 atoms): 26 s on 16 vCPUs (Intel Xeon).", "melt, quench and vibrations of the glass with PET-MAD, 6 runs (110 atoms): 2,992 to 3,443 s each on 4 vCPUs (AMD EPYC).", "r²SCAN relaxation of the glass in our DFT code, 6 runs (110 atoms): 153 to 963 s each on 16 vCPUs (AMD EPYC, Intel Xeon).", "levels of the glass in our DFT code, once with HSE06 and twice with dielectric-dependent PBE0, 6 runs (110 atoms): 305 to 1,086 s each on 16 vCPUs (AMD EPYC, Intel Xeon).", "melt and quench of the insulator on the channel with PET-MAD, 10 runs (224 atoms): 840 to 2,180 s each on 16 vCPUs (AMD EPYC, Intel Xeon).", "r²SCAN relaxation of the stack in our DFT code, 10 runs (224 atoms): 108 to 184 s each on 16 vCPUs (AMD EPYC, Intel Xeon)."]}